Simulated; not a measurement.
{"formula": "NaVWO6", "space_group": "Cm", "property": "Bader charges", "method": {"name": "r²SCAN, with Bader's analysis of the density", "program": "our DFT code", "known_error": "In our tests on over 100 crystals, our DFT code's and VASP's mean charges of an element differed by 0.01 e in the median, and by about 0.3 e at most, in perchlorates, where our DFT code's match a calculation with all the electrons."}, "notes": ["Sites are numbered by element in the order of the structure's list, and are given only where an element's atoms differ by 0.05 e or more.", "A Bader charge is not an oxidation state: in a salt it's usually smaller, and in an alloy it also counts how the atoms share the space.", "Our own script averages the atoms' charges, and gives any maximum of the density on a bond between two like atoms of a non-metal or metalloid to those atoms.", "The values leave out spin–orbit coupling.", "The remaining notes are on the crystal's structure and ground state.", "In a chromate or an alkali metal's vanadate, the gap in r²SCAN can be too wide, as four were by 15 to 23% in our tests."], "values": {"mean_charges_e": {"Na": 0.9, "V": 2.29, "W": 3.07, "O": -1.04}, "charges_of_unlike_sites_e": {"O1": -1.0, "O2": -1.19, "O3": -0.88, "O4": -0.99, "O5": -1.18, "O6": -1.03}, "mean_basin_volumes_Å3": {"Na": 8.5, "V": 6.9, "W": 9.3, "O": 15.2}}, "structure": {"cell": {"a": 9.437, "b": 3.667, "c": 7.224, "beta": 112.26}, "sites": [["Na", "2a", 0, 0, 0], ["V", "2a", 0.1894, 0, 0.6539], ["W", "2a", 0.8241, 0, 0.3832], ["O", "2a", 0.0248, 0, 0.6902], ["O", "2a", 0.3166, 0, 0.4574], ["O", "2a", 0.3223, 0, 0.8743], ["O", "2a", 0.674, 0, 0.1527], ["O", "2a", 0.703, 0, 0.5775], ["O", "2a", 0.984, 0, 0.3159]], "relaxed_in": "r²SCAN", "starting_structure": "a calculated one from the Alexandria database"}, "ground_state": {"method": "r²SCAN", "program": "our DFT code", "energy_above_hull_meV_per_atom": 14, "magnetic_order": "none"}, "run_times": {"this_property": ["Our DFT code, r²SCAN single point with Bader charges (9 atoms, 375 k-points): 42 s on 4 vCPUs (Intel Xeon)."]}}